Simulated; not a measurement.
{"formula": "Mn2FeGa", "space_group": "Fm-3m", "property": "magnetic moments under pressure", "method": {"name": "r²SCAN, from cells of slightly less and more volume with the shape and atoms relaxed, at 0 K", "program": "dft", "known_error": "In our tests of r²SCAN on three strongly magnetic metals, the net moment's fall with pressure was within 12% of the measured one in two of them, but three times too small in YFe₂, and in 29 crystals whose d ln m/d ln V was 1 or more, another meta-GGA found no magnetic order in half, and typically differed by a factor of two in the rest."}, "notes": ["r²SCAN can give V, Cr or Mn moments that are too large, or that the real metal lacks, and may then make it far too soft. In one test, on ten metals in which a third or more of the atoms were of those elements and had at least 1 μB, three bulk moduli were 24 to 43% below the measured ones, and the rest within 18%.", "The remaining notes are on the crystal's structure and ground state.", "r²SCAN puts the magnetic metals Cr, Fe and Co too low in energy beside many of their compounds, so one that has been made can seem unstable, most of all where that element is among its competing phases.", "A non-collinear magnetic order, of which none was calculated, may be lower.", "r²SCAN can give a metal moments that are too large, or that the real one lacks, and can choose the wrong order.", "r²SCAN's large moments on Mn made several metals' volumes over 5% too large in our tests."], "caution": "The crystal's structure or ground state is in some doubt; see the notes after the results.", "values": {"log_moment_slope_with_log_volume": 0.84, "hydrostatic_bulk_modulus_GPa": 108}, "structure": {"cell": {"a": 5.959}, "sites": [["Mn", "8c", 0.25, 0.25, 0.25], ["Fe", "4a", 0, 0, 0], ["Ga", "4b", 0.5, 0.5, 0.5]], "relaxed_in": "r²SCAN", "starting_structure": "a calculated one from the Alexandria database"}, "ground_state": {"method": "r²SCAN", "program": "dft", "energy_above_hull_meV_per_atom": 63, "magnetic_order": "antiferromagnetic"}, "notes_on_the_results": {"notes": ["With 2% less and more volume (steps of 0.02 in ln V), and the shape and atoms relaxed, in the same magnetic order, the pressure changes by +2.27 and −2.05 GPa, which is a bulk modulus of 108 GPa.", "The integral of the spin density's size, which is 2.47 μB per atom, changes by −1.70% when squeezed and by +1.67% when stretched, so d ln m/d ln V is 0.84.", "The remaining notes are on the crystal's structure and ground state.", "In its magnetic order, a distortion strains the crystal by up to 1.0% and shifts atoms by up to 0.01 Å, which is averaged out in the structure that is given."]}, "run_times": {"this_property": ["r²SCAN relaxation in a fixed cell, 7 runs (8 atoms, 810 k-points, spin-polarised): from 9 s (2 steps) to 16 s (1 step) on 16 vCPUs, summing to 81 s."]}}